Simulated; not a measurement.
{"formula": "Sr2YGaTe5", "space_group": "Cmc2_1", "property": "surface energy and band edges", "of": {"face": "(0 0 1)", "terminations": ["Sr, with Te at 0.80 Å beneath it as cut", "Te, with Ga at 0.92 Å beneath it as cut"]}, "method": {"name": "r²SCAN+rVV10 on a slab", "program": "dft"}, "notes": ["The cut breaks 11.6 Sr–Te (3.32 to 3.78 Å) and 2.3 Ga–Te (2.57 Å) bonds per nm², for the two new faces together.", "The slab's two sides differ, so its energy and stress are their means, and any pair of numbers is in the order of the terminations.", "The slab is bare and stoichiometric. A learned potential (PET-OMat) chose its cut.", "The values leave out spin–orbit coupling.", "The remaining notes are on the crystal's structure and ground state.", "Without spin–orbit coupling, a narrow gap in r²SCAN+rVV10 of a compound of Sb, Te, Hg or Tl can be too wide as well as too narrow.", "With spin–orbit coupling a gap in r²SCAN+rVV10 is usually too narrow, so it needn't be nearer the real one than the gap without."], "caution": "Some of these results are doubtful; see the notes after them.", "values": {"mean_surface_energy_J_per_m2": null, "ionisation_energy_eV": null, "electron_affinity_eV": null}, "structure": {"cell": {"a": 4.355, "b": 19.865, "c": 13.715}, "sites": [["Sr", "4a", 0, 0.1194, 0], ["Sr", "4a", 0, 0.1249, 0.3582], ["Y", "4a", 0, 0.2048, 0.6582], ["Ga", "4a", 0, 0.4404, 0.2521], ["Te", "4a", 0, 0.0438, 0.6399], ["Te", "4a", 0, 0.2937, 0.0055], ["Te", "4a", 0, 0.3134, 0.319], ["Te", "4a", 0, 0.3555, 0.6774], ["Te", "4a", 0, 0.4981, 0.9167]], "relaxed_in": "r²SCAN+rVV10", "starting_structure": "a calculated one from the Alexandria database", "slab": {"atoms": 36, "thickness_A": 27.4, "surface_cell": {"a": 4.35, "b": 10.17, "gamma": 77.6}}}, "ground_state": {"method": "r²SCAN+rVV10", "program": "dft", "energy_above_hull_meV_per_atom": 9, "magnetic_order": "none"}, "notes_on_the_results": {"notes": ["As cut, the slab has an electric field inside, from a polar cut or from charge that passes between its sides, and it wasn't relaxed. Another termination of this face needn't have one. Such a field tilts a slab's levels, and makes its energy depend on its thickness. So its figures are unreliable, and none is given as a value."], "on_the_method": {"known_error": "None applies, since it gives no value."}}, "run_times": {"this_property": ["The learned potential PET-OMat, first guess at the structure, which DFT may not use (18 atoms): 12 s on 4 vCPUs (AMD EPYC).", "The learned potential PET-OMat, screening and relaxations of candidate slabs, 4 runs (at most 128 atoms): from 56 s (1 face) to 8.2 min (15 faces) on 16 vCPUs (AMD EPYC), summing to 14 min.", "r²SCAN+rVV10 relaxation in a fixed cell, 8 runs (cell with vacuum): from 42 s (36 atoms, 12 k-points, 4 steps) to 17 min (144 atoms, 4 k-points, 8 steps) on 16 vCPUs, summing to 49 min.", "r²SCAN+rVV10 single point, 25 runs: from 16 s (36 atoms, 8 k-points, cell with vacuum) to 8.5 min (144 atoms, 6 k-points, cell with vacuum) on 16 vCPUs, summing to 57 min.", "r²SCAN+rVV10 single point (108 atoms, 28 k-points, cell with vacuum): 22 min on 32 vCPUs (Intel Xeon).", "r²SCAN+rVV10 single point with band energies, 5 runs: from 14 s (18 atoms, 60 k-points, bands at 1 k-point) to 18 min (144 atoms, 6 k-points, bands at 9 k-points, cell with vacuum) on 16 vCPUs, summing to 40 min.", "r²SCAN+rVV10 single point with band energies (18 atoms, 24 k-points, bands at 1 k-point): 29 s on 4 vCPUs (Intel Xeon).", "HSE06 single point with band energies (18 atoms, 24 k-points, bands at 2 k-points): 77 s on 32 vCPUs (Intel Xeon).", "HSE06 single point, 2 runs (36 atoms, 8 k-points, cell with vacuum): 2.6 to 3.1 min each on 16 vCPUs (AMD EPYC).", "Together these used 57 vCPU-hours.", "These runs were for 8 cuts of its faces together."]}}